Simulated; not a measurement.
{"property": "binding of a point defect to a dislocation", "host": "GaP", "host_structure": "zinc-blende", "dislocation": "perfect 60° dislocation", "burgers_vector": "1/2⟨110⟩, 3.86 Å long", "line": "⟨110⟩", "glide_plane": "{111}", "core": "Ga core", "form": "glide set, with a 5/7 ring and a single period (rings as seen along the line)", "defect": "interstitial O", "series": ["Interstitials at the perfect 60° dislocation (Ga core) in GaP, by defect", "Interstitial O at the dislocations of GaP, by dislocation"], "definition": "The defect's energy in the perfect crystal less that at its best place found at the core, each over the same cell without it, so that a positive value means attraction. The defect is defined by the atoms added and removed, and may take any shape. The main value has the Fermi level at the middle of each method's own gap, and on each side the charge that HSE06 makes stable there, among those found. The cores' own bands keep their filling.", "cell": "A periodic cell of 576 atoms, 15.4 Å long along the line, has two straight dislocations of opposite sign. Each lies 19 Å from the nearest other, and the cell was strained to cancel its mean stress, except along the line. They were begun undissociated, and the cell is too small for widely split partials. The two cores are chemically unlike, and can carry opposite charges, which shifts each one's electrostatic potential. One dislocation takes the defect.", "method": "Plane-wave PAW DFT in our DFT code, at 0 K, with no vibrations or spin–orbit coupling. Every run has a cutoff of 330 eV (the middle of its fade, and below the program's default for many elements) and Gaussian smearing of 0.01 eV. r²SCAN relaxed the structures, at its own lattice. The values in HSE06 and a dielectric-dependent r²SCAN hybrid (10.7% exact exchange, which is 1/ε∞ in r²SCAN) are single points on those. Each supercell's energy follows our DFT code's search for lower electronic states, magnetic ones included. The reference is a perfect supercell of 576 atoms with the same length along the line. Forces are under 0.02 eV/Å, at the k-point (¼, ¼, ¼). Charged cells have Kumagai and Oba's correction, with r²SCAN's static permittivity (a mean of 11.4), and the two cells are aligned by the potential at the atoms farthest from the cores. A charge counts only where our own test finds its carriers bound to the defect, and not spread through the cell or along a core. A carrier that only a hybrid's own relaxation would trap is missed.", "search": "At the core the learned potential PET-MAD made 96 relaxations, from unlike hollows and other places and from random leaps. At each charge of the main search another learned potential relaxed 76 starts. In 160 more in all, the interstitial had changed places with a near atom. DFT relaxed 14 structures: the lowest of those, and at other charges its own lowest and some with a bond opened. The perfect crystal was searched likewise, with 9 in DFT.", "known_errors": "This kind of calculation missed its small check against measurements. In Si, r²SCAN binds neutral O 44% and neutral B 90% more strongly than measured, and neutral Au 53% more weakly, though measurements average over sites. A weaker check of sites, mostly against images of nitride alloys, passed with 9 of 10: in eight cases in GaN, AlN and diamond (four from one experiment) r²SCAN puts the solute on the observed side of the core, as its size alone would, and in GaN it picks the dislocation that gathers more Al, but not the one that gathers more Mg. Binding energies in other hosts, and the charge levels, are unchecked. In 15 repeats, a cell with 1.8 times the atoms changed r²SCAN's binding by 0.025 eV (3%) on average, and by up to 0.08 eV (20%) for a charged dopant in GaAs. In 5, a longer line changed it by 0.016 eV (1%) on average. In 29 random cases, two searches from different seeds, one twice as wide and neither with exchanges of atoms, gave main values within 0.05 eV in 25. For a vacancy and an interstitial in SiC they differed by 0.6 and 0.7 eV (19 and 66%). In 6 cases the energy at some charge differed by over 0.1 eV, so the other charges and the levels are less sure. On 67 bindings in 14 semiconductors, r²SCAN in VASP differed by 0.024 eV (2%) on average, and at most by 0.18 eV (43%), for Cu in InP. That leaves out five in which VASP ended in another spin state, and those in which it gave no value. In 58 tests of r²SCAN, PBEsol and RPBE on small cells, these settings gave forces within 0.5% of those at 600 eV with the default cores.", "charge": {"at_the_core": 0, "in_the_perfect_crystal": 0}, "binding_energy_eV": {"r²SCAN": 1.9, "HSE06": 1.85, "dielectric-dependent r²SCAN hybrid": 1.93}, "agreement": "All find attraction. They span 0.08 eV, or 4% of their mean size.", "by_charge": {"+2": {"r²SCAN at the core": "3 Ga at 1.86–1.93 Å, 0.0 μB, but not stable while the clean core is neutral, so the core itself may hold these carriers", "r²SCAN in the perfect crystal": "not calculated"}, "+1": {"r²SCAN at the core": "leaves holes in a band", "r²SCAN in the perfect crystal": "not calculated"}, "0": {"r²SCAN at the core": "3 Ga at 1.82–2.01 Å, 0.0 μB", "r²SCAN in the perfect crystal": "1 P + 1 Ga at 1.57–1.82 Å, 0.0 μB", "binding_eV": {"r²SCAN": 1.9, "HSE06": 1.85}}, "−1": {"r²SCAN at the core": "3 Ga at 1.82–2.01 Å, 1.0 μB, but not stable while the clean core is neutral, so the core itself may hold these carriers", "r²SCAN in the perfect crystal": "4 Ga at 2.01–2.08 Å, 1.0 μB, and metastable, as freeing carriers to a band gains 1.31 eV"}, "−2": {"r²SCAN at the core": "3 Ga at 1.83–2.01 Å, 0.0 μB, but not stable while the clean core is neutral, so the core itself may hold these carriers", "r²SCAN in the perfect crystal": "4 Ga at 2.04–2.05 Å, 0.0 μB"}}, "charge_levels": {"about": "Transitions between the charges that count, in eV above the perfect crystal's valence edge, so with no shallow, hydrogen-like ones. HSE06 has only the charges that r²SCAN makes stable, or nearly so, in or near its gap, at the core or in the crystal. The core's are given only within the window in which the clean core stays neutral, as judged by the clean array's bands and by opening or forming a bond to trap two carriers, with like trials of one. Here it's narrowed by a deeper trap, which separate runs found by relaxing a guest's charged form without the guest.", "r²SCAN": {"crystal's_gap": 1.85, "in_the_perfect_crystal": {"0/−2": 1.68}, "window": [0.22, 1.11], "at_the_core": "none found", "binding_eV_with_the_Fermi_level_at_the_window's_ends": [1.9, 1.9]}, "HSE06": {"crystal's_gap": 2.23, "in_the_perfect_crystal": {"0/−2": 2.02}, "window": [0.28, 1.47], "at_the_core": "none found", "binding_eV_with_the_Fermi_level_at_the_window's_ends": [1.85, 1.86]}}, "by_place": {"about": "r²SCAN's binding at each unlike place that it relaxed, with the charge 0 there and in the perfect crystal.", "columns": ["x from the core's middle (Å)", "y", "the clean site's volume (% over the crystal's)", "nearest atoms", "binding (eV)"], "rows": [[0.5, 0.6, 5.8, "3 Ga at 1.82–2.01 Å", 1.9], [0.9, -2.3, 8.2, "1 P + 1 Ga at 1.59–1.88 Å", 1.41], [-0.4, -2.3, 10.3, "1 P + 1 Ga at 1.59–1.87 Å", 1.12], [4.4, -2.6, 4.9, "1 P + 1 Ga at 1.58–1.84 Å", 0.93]]}, "structures_in_r²SCAN": {"about": "Of the main states. Atoms are given in Å from the guest, with z along the line, and at the core y normal to {111}. The crystal's nearest neighbours are 2.36 Å apart. An interstitial's clean site is the six nearest atoms of the clean cell. A Löwdin charge depends on its basis, and suits only a comparison of the two places.", "clean_core": {"period_ang": 3.86, "in_7.71_ang_of_line": {"rings_of_3_4_5_or_7_atoms": {"5": 2, "7": 6}, "atoms_without_their_four_usual_neighbours": {"Ga bonded to 1 Ga and 2 P": 2, "Ga bonded to 1 Ga and 3 P": 2}}, "shortest_and_longest_bonds_ang": {"Ga–P": [2.28, 2.56], "Ga–Ga": [2.41, 2.41]}, "least_and_greatest_bond_angle_deg": [93, 143]}, "at_the_core": {"ang_from_the_core's_middle": 0.8, "side": "the extra half-plane's (compressed)", "clean_site's_Voronoi_volume_percent_over_the_crystal's": 5.8, "electron's_potential_energy_at_the_clean_site_over_the_far_atoms'_eV": -0.1, "nearest_atoms": "3 Ga at 1.82–2.01 Å", "host_atoms_that_moved_over_0.3_bonds": 0, "Lowdin_charge_e": -0.69, "moment_added_to_the_cell_muB": 0.0, "atoms": ["O 0.00 0.00 0.00", "Ga -1.04 0.50 -1.41", "Ga 1.85 0.20 -0.45", "Ga -0.52 0.31 1.92", "P 2.74 -0.86 1.35", "P -1.01 2.58 1.72", "P -2.73 -0.91 -1.68", "P 2.17 2.51 -0.39", "P -2.54 -0.80 2.18", "Ga 1.57 0.18 3.14", "P -0.97 2.62 -2.13", "P 2.42 -0.78 -2.54", "Ga -3.80 -0.04 0.27", "Ga 1.94 -3.13 1.03", "Ga 1.15 3.36 1.56", "P -0.55 -3.78 0.73", "Ga -1.90 -3.19 -1.27", "Ga -2.10 3.34 -0.15", "Ga 1.23 3.32 -2.32"]}, "in_the_perfect_crystal": {"nearest_atoms": "1 P + 1 Ga at 1.57–1.82 Å", "host_atoms_that_moved_over_0.3_bonds": 0, "Lowdin_charge_e": -0.74, "moment_added_to_the_cell_muB": 0.0, "relaxation_volume_from_the_cell's_pressure_ang3": 12.5, "atoms": ["O 0.00 0.00 0.00", "P 0.22 1.50 0.42", "Ga 0.25 -1.74 0.46", "Ga -0.90 2.13 -1.52", "P 1.41 -2.21 -1.50", "P -2.04 -2.21 0.49", "Ga 2.51 1.98 0.48", "Ga -0.87 1.97 2.44", "P 1.39 -2.11 2.45", "P 0.24 1.12 -3.34", "P -3.05 1.12 -1.44", "Ga 0.25 -1.26 -3.33", "Ga -3.04 -1.26 -1.43", "P 3.57 1.09 -1.44", "P -3.06 1.09 2.40", "Ga 3.58 -1.29 -1.44", "Ga -3.07 -1.29 2.41"]}}, "run_times": ["r²SCAN relaxation of the host alone in the dipole's cell, with a search for lower electronic states, in our DFT code (576 atoms): 45 s on one H100.", "a search of a defect's sites and shapes, with the learned potential PET-MAD, 2 runs (576 atoms): 695 to 916 s each on 16 vCPUs (AMD EPYC, AMD EPYC 9755).", "r²SCAN relaxation of the defect in the dipole's cell, with a search for lower electronic states, in our DFT code, 14 runs (577 atoms): 46 to 124 s each on one H100.", "relaxations with a learned potential, and not DFT, 14 runs (577 atoms): 8 to 24 s each on one shared H100.", "r²SCAN relaxation of the host after the guest has left, in the dipole's cell, with a search for lower electronic states, in our DFT code, 4 runs (576 atoms): 48 to 57 s each on one H100.", "HSE06 single point of the defect in the dipole's cell, with a search for lower electronic states, in our DFT code, 4 runs (577 atoms): 99 to 102 s each on one H100.", "HSE06 single point of the host alone in the dipole's cell, with a search for lower electronic states, in our DFT code (576 atoms): 85 s on one H100.", "r²SCAN relaxation of carriers that the clean core traps, in the dipole's cell, with a search for lower electronic states, in our DFT code, 6 runs (576 atoms): 64 to 160 s each on one H100.", "HSE06 single point of carriers that the clean core traps, in the dipole's cell, with a search for lower electronic states, in our DFT code, 2 runs (576 atoms): 90 to 91 s each on one H100.", "dielectric-dependent r²SCAN hybrid single point of the defect in the dipole's cell, with a search for lower electronic states, in our DFT code (577 atoms): 124 s on one H100.", "dielectric-dependent r²SCAN hybrid single point of the host alone in the dipole's cell, with a search for lower electronic states, in our DFT code (576 atoms): 116 s on one H100.", "r²SCAN relaxation of the host alone in the perfect supercell, with a search for lower electronic states, in our DFT code (576 atoms): 35 s on one H200.", "r²SCAN relaxation of the defect in the perfect supercell, with a search for lower electronic states, in our DFT code, 8 runs (577 atoms): 43 to 131 s each on one H200.", "r²SCAN relaxation of the defect in the perfect supercell, with a search for lower electronic states, in our DFT code (577 atoms): 48 s on one H100.", "HSE06 single point of the defect in the perfect supercell, with a search for lower electronic states, in our DFT code (577 atoms): 90 s on one H200.", "HSE06 single point of the host alone in the perfect supercell, with a search for lower electronic states, in our DFT code (576 atoms): 79 s on one H200.", "HSE06 single point of the defect in the perfect supercell, with a search for lower electronic states, in our DFT code (577 atoms): 99 s on one H100.", "dielectric-dependent r²SCAN hybrid single point of the defect in the perfect supercell, with a search for lower electronic states, in our DFT code (577 atoms): 122 s on one H200.", "dielectric-dependent r²SCAN hybrid single point of the host alone in the perfect supercell, with a search for lower electronic states, in our DFT code (576 atoms): 112 s on one H200."]}